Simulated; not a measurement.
{"formula": "SrCaMgCl6", "space_group": "P-31c", "property": "electric field gradients and quadrupole couplings", "method": {"name": "r²SCAN+rVV10", "program": "dft", "known_error": "In our tests on 74 crystals, 83 quadrupole couplings of various elements lay typically 10% from the measured ones, and within 25% four times in five, though small ones can be far off."}, "notes": ["The gradients are for atoms at rest. Vzz is the tensor's principal value of largest size. A coupling is the size of eQVzz/h, for the isotope's tabulated quadrupole moment Q (Stone, IAEA, INDC(NDS)-0833, 2021).", "The remaining notes are on the crystal's structure and ground state.", "The gap of a halide in r²SCAN+rVV10 is typically 25 to 35% too narrow, by our tests."], "values": {"sites": {"Sr": {"Vzz_1e21_V_per_m2": 0.122, "asymmetry": 0.0, "isotope": "87Sr", "quadrupole_coupling_size_MHz": 0.902, "highest_NQR_line_MHz": 0.15}, "Ca": {"Vzz_1e21_V_per_m2": 0.83, "asymmetry": 0.0, "isotope": "43Ca", "quadrupole_coupling_size_MHz": 0.819, "highest_NQR_line_MHz": 0.176}, "Mg": {"Vzz_1e21_V_per_m2": -0.032, "asymmetry": 0.0, "isotope": "25Mg", "quadrupole_coupling_size_MHz": 0.155, "highest_NQR_line_MHz": 0.046}, "Cl": {"Vzz_1e21_V_per_m2": -5.01, "asymmetry": 0.78, "Vzz_axis": "at 85° to its shortest bond (to Mg)", "isotope": "35Cl", "quadrupole_coupling_size_MHz": 9.9, "highest_NQR_line_MHz": 5.42}}}, "structure": {"cell": {"a": 6.729, "c": 12.299}, "sites": [["Sr", "2b", 0, 0, 0], ["Ca", "2c", "1/3", "2/3", 0.25], ["Mg", "2d", "2/3", "1/3", 0.25], ["Cl", "12i", 0.0237, 0.3675, 0.6324]], "relaxed_in": "r²SCAN+rVV10", "starting_structure": "a calculated one from the Alexandria database"}, "ground_state": {"method": "r²SCAN+rVV10", "program": "dft", "energy_above_hull_meV_per_atom": 30, "magnetic_order": "none"}, "notes_on_the_results": {"notes": ["By Löwdin's projections, Cl's p orbital along the axis of Vzz holds 1.91 electrons, and the two across it 1.85 each on average. These counts move charge from anions to cations, so they compare only between sites with like neighbours, and to about 0.03 electron. In our tests an imbalance of under 0.2 electron followed the gradient poorly."]}, "run_times": {"this_property": ["r²SCAN+rVV10 single point with electric field gradients (18 atoms, 108 k-points): 11 s on 16 vCPUs (Intel Xeon).", "r²SCAN+rVV10 single point (18 atoms, 108 k-points): 19 s on 16 vCPUs (Intel Xeon).", "Together these used 8.0 vCPU-minutes."]}}